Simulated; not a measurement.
{"formula": "CdC2O4", "space_group": "P2_1/c", "property": "infrared spectrum", "method": {"name": "r²SCAN, from the harmonic vibrations at Γ and the Born charges", "program": "dft", "known_error": "In our tests of r²SCAN on 200 measured infrared and Raman lines of 41 crystals, half of the frequencies were within 1.6% and nine in ten within 7%, soft ones worst, but no intensity was compared with a measurement."}, "notes": ["By symmetry, the optical modes are 9Ag + 9Bg, seen in Raman spectra alone; and 11Au + 10Bu, seen in infrared spectra alone.", "Only a few kinds of bond are examined in naming a mode's motion, so it may also stretch others.", "The lines are at their harmonic, transverse frequencies. Stability away from Γ wasn't calculated. Intensities are areas, averaged over directions and for a mole of the formula as it's written. A relative one has the largest as 100, and is null where symmetry forbids the line. Brackets give the direction of the field that is absorbed. Only the main shares of the kinetic energy are given.", "The remaining notes are on the crystal's structure and ground state.", "The gap in r²SCAN is typically 20 to 30% too narrow, by our tests."], "values": {"infrared_active_lines": 21, "strongest_line_cm-1": 1608, "its_intensity_km_per_mol": 2507, "total_intensity_km_per_mol": 3851, "highest_polar_longitudinal_frequency_cm-1": 1741, "lines": [{"frequency_cm-1": 82, "symmetry": "Au (∥ b)", "relative_intensity": 0, "raman_active": false, "kinetic_energy": "Cd 73%, O 20%"}, {"frequency_cm-1": 88, "symmetry": "Bu (⊥ b)", "relative_intensity": 2, "raman_active": false, "kinetic_energy": "O 46%, Cd 38%, C 16%", "motion": "shifts C₂O₄ groups"}, {"frequency_cm-1": 94, "symmetry": "Ag", "relative_intensity": null, "raman_active": true, "kinetic_energy": "O 89%", "motion": "turns C₂O₄ groups"}, {"frequency_cm-1": 105, "symmetry": "Au (∥ b)", "relative_intensity": 0, "raman_active": false, "kinetic_energy": "Cd 95%"}, {"frequency_cm-1": 123, "symmetry": "Bu (⊥ b)", "relative_intensity": 0, "raman_active": false, "kinetic_energy": "Cd 95%"}, {"frequency_cm-1": 128, "symmetry": "Au (∥ b)", "relative_intensity": 2, "raman_active": false, "kinetic_energy": "O 47%, Cd 35%, C 18%", "motion": "shifts C₂O₄ groups"}, {"frequency_cm-1": 171, "symmetry": "Bu (⊥ b)", "relative_intensity": 0, "raman_active": false, "kinetic_energy": "O 85%", "motion": "bends C₂O₄ groups"}, {"frequency_cm-1": 182, "symmetry": "Ag", "relative_intensity": null, "raman_active": true, "kinetic_energy": "O 100%", "motion": "turns C₂O₄ groups"}, {"frequency_cm-1": 184, "symmetry": "Au (∥ b)", "relative_intensity": 0, "raman_active": false, "kinetic_energy": "O 96%", "motion": "bends C₂O₄ groups"}, {"frequency_cm-1": 192, "symmetry": "Bg", "relative_intensity": null, "raman_active": true, "kinetic_energy": "O 94%", "motion": "turns C₂O₄ groups"}, {"frequency_cm-1": 196, "symmetry": "Bg", "relative_intensity": null, "raman_active": true, "kinetic_energy": "O 94%", "motion": "turns C₂O₄ groups"}, {"frequency_cm-1": 217, "symmetry": "Bu (⊥ b)", "relative_intensity": 3, "raman_active": false, "kinetic_energy": "O 67%, Cd 17%, C 16%"}, {"frequency_cm-1": 226, "symmetry": "Au (∥ b)", "relative_intensity": 1, "raman_active": false, "kinetic_energy": "O 63%, C 26%", "motion": "shifts C₂O₄ groups"}, {"frequency_cm-1": 245, "symmetry": "Ag", "relative_intensity": null, "raman_active": true, "kinetic_energy": "O 92%", "motion": "turns C₂O₄ groups"}, {"frequency_cm-1": 250, "symmetry": "Bg", "relative_intensity": null, "raman_active": true, "kinetic_energy": "O 92%", "motion": "turns C₂O₄ groups"}, {"frequency_cm-1": 262, "symmetry": "Bu (⊥ b)", "relative_intensity": 7, "raman_active": false, "kinetic_energy": "O 52%, Cd 30%, C 18%", "motion": "shifts C₂O₄ groups"}, {"frequency_cm-1": 282, "symmetry": "Au (∥ b)", "relative_intensity": 0, "raman_active": false, "kinetic_energy": "O 54%, Cd 25%, C 21%", "motion": "shifts C₂O₄ groups"}, {"frequency_cm-1": 436, "symmetry": "Au (∥ b)", "relative_intensity": 0, "raman_active": false, "kinetic_energy": "O 91%", "motion": "bends C₂O₄ groups"}, {"frequency_cm-1": 444, "symmetry": "Bu (⊥ b)", "relative_intensity": 1, "raman_active": false, "kinetic_energy": "O 94%", "motion": "bends C₂O₄ groups"}, {"frequency_cm-1": 508, "symmetry": "Ag", "relative_intensity": null, "raman_active": true, "kinetic_energy": "O 89%", "motion": "bends C₂O₄ groups"}, {"frequency_cm-1": 514, "symmetry": "Bu (⊥ b)", "relative_intensity": 6, "raman_active": false, "kinetic_energy": "C 71%, O 29%", "motion": "bends C₂O₄ groups"}, {"frequency_cm-1": 525, "symmetry": "Au (∥ b)", "relative_intensity": 2, "raman_active": false, "kinetic_energy": "C 67%, O 33%", "motion": "bends C₂O₄ groups"}, {"frequency_cm-1": 542, "symmetry": "Bg", "relative_intensity": null, "raman_active": true, "kinetic_energy": "O 89%", "motion": "bends C₂O₄ groups"}, {"frequency_cm-1": 603, "symmetry": "Ag", "relative_intensity": null, "raman_active": true, "kinetic_energy": "O 85%", "motion": "bends C₂O₄ groups"}, {"frequency_cm-1": 612, "symmetry": "Bg", "relative_intensity": null, "raman_active": true, "kinetic_energy": "O 85%, C 15%", "motion": "bends C₂O₄ groups"}, {"frequency_cm-1": 793, "symmetry": "Au (∥ b)", "relative_intensity": 4, "raman_active": false, "kinetic_energy": "O 75%, C 25%", "motion": "bends C₂O₄ groups"}, {"frequency_cm-1": 797, "symmetry": "Bu (⊥ b)", "relative_intensity": 2, "raman_active": false, "kinetic_energy": "O 75%, C 25%", "motion": "bends C₂O₄ groups"}, {"frequency_cm-1": 832, "symmetry": "Ag", "relative_intensity": null, "raman_active": true, "kinetic_energy": "C 89%", "motion": "bends C₂O₄ groups"}, {"frequency_cm-1": 836, "symmetry": "Bg", "relative_intensity": null, "raman_active": true, "kinetic_energy": "C 87%", "motion": "bends C₂O₄ groups"}, {"frequency_cm-1": 906, "symmetry": "Bg", "relative_intensity": null, "raman_active": true, "kinetic_energy": "O 75%, C 25%", "motion": "stretches C–C"}, {"frequency_cm-1": 909, "symmetry": "Ag", "relative_intensity": null, "raman_active": true, "kinetic_energy": "O 75%, C 25%", "motion": "stretches C–C"}, {"frequency_cm-1": 1335, "symmetry": "Au (∥ b)", "relative_intensity": 11, "raman_active": false, "kinetic_energy": "O 55%, C 45%", "motion": "stretches C–O symmetrically"}, {"frequency_cm-1": 1341, "symmetry": "Bu (⊥ b)", "relative_intensity": 9, "raman_active": false, "kinetic_energy": "O 54%, C 46%", "motion": "stretches C–O symmetrically"}, {"frequency_cm-1": 1453, "symmetry": "Bg", "relative_intensity": null, "raman_active": true, "kinetic_energy": "C 66%, O 34%", "motion": "stretches C–O"}, {"frequency_cm-1": 1469, "symmetry": "Ag", "relative_intensity": null, "raman_active": true, "kinetic_energy": "C 65%, O 35%", "motion": "stretches C–O symmetrically"}, {"frequency_cm-1": 1608, "symmetry": "Bu (⊥ b)", "relative_intensity": 100, "raman_active": false, "kinetic_energy": "C 70%, O 30%", "motion": "stretches C–O antisymmetrically"}, {"frequency_cm-1": 1611, "symmetry": "Ag", "relative_intensity": null, "raman_active": true, "kinetic_energy": "C 77%, O 23%", "motion": "stretches C–O antisymmetrically"}, {"frequency_cm-1": 1622, "symmetry": "Au (∥ b)", "relative_intensity": 0, "raman_active": false, "kinetic_energy": "C 70%, O 30%", "motion": "stretches C–O antisymmetrically"}, {"frequency_cm-1": 1627, "symmetry": "Bg", "relative_intensity": null, "raman_active": true, "kinetic_energy": "C 75%, O 25%", "motion": "stretches C–O antisymmetrically"}]}, "structure": {"cell": {"a": 5.829, "b": 5.295, "c": 6.356, "beta": 122.77}, "sites": [["Cd", "2a", 0, 0, 0], ["C", "4e", 0.4552, 0.1209, 0.5382], ["O", "4e", 0.2121, 0.1941, 0.3909], ["O", "4e", 0.3741, 0.7284, 0.7625]], "relaxed_in": "r²SCAN", "starting_structure": "a measured one from the Crystallography Open Database"}, "ground_state": {"method": "r²SCAN", "program": "dft", "energy_above_hull_meV_per_atom": 86, "magnetic_order": "none"}, "notes_on_the_results": {"notes": ["The Born charges, as means over directions and each element's atoms, are 2.52 for Cd, 1.63 for C and −1.44 for O. A line's dipole needn't follow from the mean Born charges, since their principal values run from 1.87 to 3.21 for Cd, from 0.78 to 2.94 for C and from −2.52 to −0.63 for O."]}, "run_times": {"this_property": ["r²SCAN DFPT Γ-point phonons, permittivity and Born charges with their ground state (14 atoms, 64 k-points, further k-points of its own for the field's response): 26 s on 16 vCPUs (AMD EPYC)."]}}